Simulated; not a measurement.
{"formula": "CuNiFeTe3", "space_group": "P2_1/m", "property": "Bader charges", "method": {"name": "r²SCAN+rVV10, with Bader's analysis of the density", "program": "our DFT code", "known_error": "In our tests on over 100 crystals, our DFT code's and VASP's mean charges of an element differed by 0.01 e in the median, and by about 0.3 e at most, in perchlorates, where our DFT code's match a calculation with all the electrons."}, "notes": ["Sites are numbered by element in the order of the structure's list, and are given only where an element's atoms differ by 0.05 e or more.", "A Bader charge is not an oxidation state: in a salt it's usually smaller, and in an alloy it also counts how the atoms share the space.", "Our own script averages the atoms' charges, and gives any maximum of the density on a bond between two like atoms of a non-metal or metalloid to those atoms.", "Electrons between the atoms, as in an electride, count as an atom's unless the density has a maximum there.", "The values leave out spin–orbit coupling.", "The remaining notes are on the crystal's structure and ground state.", "A non-collinear magnetic order, of which none was calculated, may be lower.", "r²SCAN+rVV10 can give a metal moments that are too large, or that the real one lacks, and can choose the wrong order."], "caution": "The crystal's structure or ground state is in some doubt; see the notes after the results.", "structure": {"cell": {"a": 7.392, "b": 3.741, "c": 10.015, "beta": 105.79}, "sites": [["Cu", "2e", 0.0974, 0.25, 0.0809], ["Ni", "2e", 0.5404, 0.25, 0.427], ["Fe", "2e", 0.6946, 0.25, 0.6973], ["Te", "2e", 0.0636, 0.25, 0.8164], ["Te", "2e", 0.2309, 0.25, 0.493], ["Te", "2e", 0.456, 0.25, 0.1695]], "relaxed_in": "r²SCAN+rVV10", "starting_structure": "a calculated one from the Open Quantum Materials Database"}, "values": {"mean_charges_e": {"Cu": 0.16, "Ni": -0.11, "Fe": 0.69, "Te": -0.25}, "charges_of_unlike_sites_e": {"Te1": -0.31, "Te2": -0.15, "Te3": -0.29}, "mean_basin_volumes_Å3": {"Cu": 13.8, "Ni": 12.2, "Fe": 12.0, "Te": 31.8}}, "ground_state": {"method": "r²SCAN+rVV10", "program": "our DFT code", "energy_above_hull_meV_per_atom": 43, "magnetic_order": "antiferromagnetic"}, "notes_on_the_results": {"notes": ["The remaining notes are on the crystal's structure and ground state.", "In its magnetic order, a distortion strains the crystal by up to 0.7% and shifts atoms by up to 0.03 Å, which is averaged out in the structure that is given."]}, "run_times": {"this_property": ["Our DFT code, r²SCAN+rVV10 single point with Bader charges (24 atoms, 240 k-points, spin-polarised): 8.9 min on 16 vCPUs (Intel Xeon)."]}}